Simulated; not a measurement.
{"formula": "SrGe2I6", "space_group": "C2/m", "property": "Bader charges", "method": {"name": "r²SCAN+rVV10, with Bader's analysis of the density", "program": "our DFT code", "known_error": "In our tests on over 100 crystals, our DFT code's and VASP's mean charges of an element differed by 0.01 e in the median, and by about 0.3 e at most, in perchlorates, where our DFT code's match a calculation with all the electrons."}, "notes": ["Sites are numbered by element in the order of the structure's list, and are given only where an element's atoms differ by 0.05 e or more.", "A Bader charge is not an oxidation state: in a salt it's usually smaller, and in an alloy it also counts how the atoms share the space.", "Our own script averages the atoms' charges, and gives any maximum of the density on a bond between two like atoms of a non-metal or metalloid to those atoms.", "The values leave out spin–orbit coupling.", "The remaining notes are on the crystal's structure and ground state.", "The gap of a halide in r²SCAN+rVV10 is typically 25 to 35% too narrow, by our tests.", "With spin–orbit coupling a gap in r²SCAN+rVV10 is usually too narrow, so it needn't be nearer the real one than the gap without."], "values": {"mean_charges_e": {"Sr": 1.52, "Ge": 0.76, "I": -0.51}, "charges_of_unlike_sites_e": {"I1": -0.37, "I2": -0.51, "I3": -0.64}, "mean_basin_volumes_Å3": {"Sr": 20.0, "Ge": 19.6, "I": 48.3}}, "structure": {"cell": {"a": 18.594, "b": 4.376, "c": 8.818, "beta": 101.38}, "sites": [["Sr", "2a", 0, 0, 0], ["Ge", "4i", 0.3291, 0, 0.6581], ["I", "4i", 0.1667, 0, 0.5779], ["I", "4i", 0.1786, 0, 0.108], ["I", "4i", 0.4969, 0, 0.7298]], "relaxed_in": "r²SCAN+rVV10", "starting_structure": "a calculated one from the Alexandria database"}, "ground_state": {"method": "r²SCAN+rVV10", "program": "our DFT code", "energy_above_hull_meV_per_atom": 23, "magnetic_order": "none"}, "run_times": {"this_property": ["Our DFT code, r²SCAN+rVV10 single point with Bader charges (9 atoms, 120 k-points): 19 s on 16 vCPUs (Intel Xeon)."]}}